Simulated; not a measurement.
{"formula": "Ca3Pt4Al4", "space_group": "I-43m", "property": "Bader charges", "method": {"name": "r²SCAN, with Bader's analysis of the density", "program": "our DFT code", "known_error": "In our tests on over 100 crystals, our DFT code's and VASP's mean charges of an element differed by 0.01 e in the median, and by about 0.3 e at most, in perchlorates, where our DFT code's match a calculation with all the electrons."}, "notes": ["A Bader charge is not an oxidation state: in a salt it's usually smaller, and in an alloy it also counts how the atoms share the space.", "Our own script averages the atoms' charges, and gives any maximum of the density on a bond between two like atoms of a non-metal or metalloid to those atoms.", "Electrons between the atoms, as in an electride, count as an atom's unless the density has a maximum there.", "The values leave out spin–orbit coupling."], "caution": "The crystal's structure or ground state is in some doubt; see the notes after the results.", "values": {"mean_charges_e": {"Ca": 1.44, "Pt": -2.92, "Al": 1.84}, "mean_basin_volumes_Å3": {"Ca": 14.8, "Pt": 38.6, "Al": 7.4}}, "structure": {"cell": {"a": 7.702}, "sites": [["Ca", "6b", 0, 0.5, 0.5], ["Pt", "8c", 0.1848, 0.1848, 0.1848], ["Al", "8c", 0.3673, 0.3673, 0.3673]], "relaxed_in": "r²SCAN", "starting_structure": "a calculated one from the Alexandria database"}, "ground_state": {"method": "r²SCAN", "program": "our DFT code", "energy_above_hull_meV_per_atom": 70, "magnetic_order": "none"}, "notes_on_the_results": {"notes": ["The remaining notes are on the crystal's structure and ground state.", "Another structure of this formula, one built by analogy with a form of Ba₃Pt₄Al₄, in space group Cmcm, lies 6 meV per atom below the crystal."]}, "run_times": {"this_property": ["Our DFT code, r²SCAN single point with Bader charges (11 atoms, 8×8×8 k-mesh): 28 s on 4 vCPUs (AMD EPYC)."]}}